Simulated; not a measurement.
{"formula": "Sc4Ni2RhGa", "space_group": "R-3m", "property": "relaxed structure and formation energy", "method": {"name": "r²SCAN", "program": "dft", "known_error": "On magnetic metals in our tests, it missed measured formation enthalpies by 0.08 eV per atom and volumes by 2% on average. Its competing phases and elements may have used any of our builds. Put on one zero, their energies agreed within 0.13 meV per atom in nine of ten, but about one magnetic run in fifty ended in another state."}, "notes": ["A learned potential took the relaxation's first steps, and DFT finished it. No distortion of lower symmetry was looked for, except any that an order of spins or orbitals brings, so the crystal may be unstable against one.", "The hull is built from a list of measured and predicted phases of these elements, in the same method. Most of those were relaxed by a learned potential and then loosely by DFT, which in a few left the potential's cell as it was.", "In our tests the cohesive energies of 22 transition metals missed by 0.4 eV per atom on average, and a compound carries its elements' errors in proportion.", "The states at the Fermi level are averaged over about 0.1 eV.", "A label such as Sc1 counts that element's sites, in the structure's order.", "The formation energy is relative to hcp Sc (ferromagnetic in r²SCAN, unlike the real metal; the moments lower that metal by about 40 meV per Sc atom), ferromagnetic fcc Ni, fcc Rh and α-Ga.", "Our list of phases has no other structure of this formula, so none was compared."], "caution": "Some of these results are doubtful; see the notes after them.", "structure": {"cell": {"a": 4.546, "c": 22.371}, "sites": [["Sc", "6c", 0, 0, 0.1217], ["Sc", "6c", 0, 0, 0.3726], ["Ni", "6c", 0, 0, 0.2485], ["Rh", "3a", 0, 0, 0], ["Ga", "3b", 0, 0, 0.5]], "relaxed_in": "r²SCAN", "before_relaxation": {"source": "a calculated one from the Alexandria database", "space_group": "R-3m", "cell": {"a": 4.577, "c": 22.531}, "sites": [["Sc", "6c", 0, 0, 0.1217], ["Sc", "6c", 0, 0, 0.3726], ["Ni", "6c", 0, 0, 0.2479], ["Rh", "3a", 0, 0, 0], ["Ga", "3b", 0, 0, 0.5]]}}, "values": {"formation_energy_eV_per_atom": -0.655, "energy_above_hull_meV_per_atom": 31, "cohesive_energy_eV_per_atom": 4.87, "band_gap_eV": 0.0, "states_at_fermi_level_per_eV_per_atom": 0.4, "unenhanced_sommerfeld_coefficient_mJ_per_K2_per_mol_of_atoms": 0.94, "density_g_per_cm3": 5.84, "volume_Å3_per_atom": 16.69, "magnetic_order": "antiferromagnetic", "kind_of_order_is_decided_in_this_method": true, "net_moment_μB_per_formula_unit": 0.0, "dimensions_of_bonding": 3, "is_polar": false, "nearest_neighbours_Å": {"Sc–Rh": 2.72, "Sc–Ni": 2.75, "Sc–Ga": 2.81}, "neighbours": {"Sc1": "1 Rh at 2.72 Å, 4 Ni (3 at 2.75 and 1 at 2.84 Å), 3 Ga at 2.81 Å and 6 Sc (3 at 3.21 and 3 at 3.31 Å)", "Sc2": "3 Rh at 2.77 Å, 4 Ni (1 at 2.78 and 3 at 2.82 Å), 1 Ga at 2.85 Å and 6 Sc (3 at 3.16 and 3 at 3.21 Å)", "Ni": "8 Sc at 2.75 to 2.84 Å, 3 Ga at 3.20 Å and 3 Rh at 3.24 Å", "Rh": "8 Sc (2 at 2.72 and 6 at 2.77 Å) and 6 Ni at 3.24 Å", "Ga": "8 Sc (6 at 2.81 and 2 at 2.85 Å) and 6 Ni at 3.20 Å"}, "lowest_mixture_of_other_formulas": [{"formula": "ScNi", "space_group": "Pm-3m", "share_of_atoms": 0.333, "formation_energy_eV_per_atom": -0.466, "structure_is_from": "the Materials Project"}, {"formula": "ScRh", "space_group": "Pm-3m", "share_of_atoms": 0.25, "formation_energy_eV_per_atom": -1.075, "structure_is_from": "the Materials Project"}, {"formula": "Sc3Ga2", "space_group": "I4/mcm", "share_of_atoms": 0.208, "formation_energy_eV_per_atom": -0.643, "structure_is_from": "the Materials Project"}, {"formula": "Sc2Ni2Ga", "space_group": "Immm", "share_of_atoms": 0.208, "formation_energy_eV_per_atom": -0.615, "structure_is_by_analogy": true}], "energy_above_that_mixture_meV_per_atom": 31}, "notes_on_the_results": {"notes": ["Only some starts reach its moments, and DFT often gives such a metal moments that the real one lacks, so this one's may not be real."]}, "run_times": {"relaxation_and_ground_state": ["The learned potential PET-OMat, first guess at the structure, which DFT may not use (8 atoms): 6 s on 4 vCPUs (Intel Xeon).", "r²SCAN single point, 9 runs: from 7 s (8 atoms, 256 k-points, light settings) to 58 s (16 atoms, 128 k-points, spin-polarised, light settings) on 4 vCPUs (AMD EPYC), summing to 3.3 min.", "r²SCAN single point, 5 runs (spin-polarised): from 13 s to 24 s (both of those: 16 atoms, 128 k-points, light settings) on 16 vCPUs (AMD EPYC), summing to 93 s.", "r²SCAN relaxation, 2 runs (8 atoms, 256 k-points, spin-polarised, 5 steps): 13 to 15 s each on 16 vCPUs (AMD EPYC).", "r²SCAN single point with band energies (8 atoms, 864 k-points, bands at 180 k-points, spin-polarised): 28 s on 16 vCPUs (AMD EPYC).", "Together these used 53 vCPU-minutes."]}}